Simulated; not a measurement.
{"formula": "Sc2O2(SeO3)", "space_group": "P2_1/c", "property": "electronic permittivity and Born charges", "method": {"name": "HSE06 perturbation theory, with the ions held, on the structure from r²SCAN", "program": "dft", "known_error": "In our tests of HSE06 on 19 crystals without moments, the electronic permittivity was typically 2% from the measured one, and at worst 35% too low."}, "notes": ["The indices and the reflectance, at normal incidence, hold well below the gap and above the vibrations, and the polarisability is by Clausius and Mossotti's relation. A single permittivity is a mean over directions, and the single index and the reflectance follow from the mean electronic permittivity. The principal indices are listed lowest first, and the birefringence is their spread.", "Tensors have x along a and y in the plane of a and b, and a Born tensor is that of the atom at its site's listed position, with a row for each direction of the field. An element's sites are numbered in the structure's order.", "The structure's stability wasn't tested in HSE06.", "The remaining notes are on the crystal's structure and ground state.", "The gap in r²SCAN is typically 20 to 30% too narrow, by our tests."], "values": {"electronic_permittivity": 3.51, "refractive_index": 1.87, "principal_refractive_indices": [1.835, 1.867, 1.915], "birefringence": 0.08, "reflectance_below_the_gap": 0.092, "electronic_polarisability_Å3_per_formula_unit": 11.7, "electronic_permittivity_tensor": [[3.49, 0, 0.01], [0, 3.37, 0], [0.01, 0, 3.67]], "born_charges_e": [{"site": "Sc1", "mean": 3.79, "tensor": [[3.26, 0.32, -0.26], [0, 4.24, -0.21], [-0.03, 0.01, 3.88]]}, {"site": "Sc2", "mean": 3.91, "tensor": [[3.96, 0.27, 0.23], [-0.25, 3.63, 0.1], [0.04, 0.14, 4.13]]}, {"site": "Se", "mean": 2.91, "tensor": [[3.35, 0.64, 0.18], [0.38, 2.12, 0.09], [0.17, 0.04, 3.25]]}, {"site": "O1", "mean": -2.53, "tensor": [[-2.47, -0.34, 0.42], [-0.1, -2.84, 0.25], [0.45, 0.36, -2.28]]}, {"site": "O2", "mean": -2.41, "tensor": [[-1.5, 0.45, 0.18], [0.47, -2.59, -0.28], [0.1, -0.15, -3.14]]}, {"site": "O3", "mean": -1.93, "tensor": [[-2.77, 0.42, 0.51], [-0.16, -1.5, -0.14], [0.63, -0.42, -1.52]]}, {"site": "O4", "mean": -1.88, "tensor": [[-1.58, 0.47, -0.29], [0.35, -1.32, -0.14], [-0.6, 0.53, -2.73]]}, {"site": "O5", "mean": -1.85, "tensor": [[-2.24, -1.54, -0.96], [-0.74, -1.74, -0.42], [-0.76, -0.8, -1.58]]}]}, "structure": {"cell": {"a": 7.9, "b": 5.277, "c": 11.22, "beta": 113.14}, "sites": [["Sc", "4e", 0.0191, 0.0453, 0.1503], ["Sc", "4e", 0.1984, 0.0199, 0.4989], ["Se", "4e", 0.4047, 0.109, 0.8346], ["O", "4e", 0.0365, 0.7498, 0.5323], ["O", "4e", 0.1118, 0.6386, 0.8209], ["O", "4e", 0.2584, 0.1394, 0.9145], ["O", "4e", 0.2672, 0.2341, 0.6867], ["O", "4e", 0.4531, 0.6473, 0.1008]], "relaxed_in": "r²SCAN", "starting_structure": "a calculated one from the Materials Cloud three-dimensional crystals database, as copied in the data set Massive Atomic Diversity"}, "ground_state": {"method": "r²SCAN", "program": "dft", "energy_above_hull_meV_per_atom": 0, "magnetic_order": "none"}, "run_times": {"this_property": ["HSE06 single point (32 atoms, 9 k-points): 14 s on 16 vCPUs (AMD EPYC).", "HSE06 DFPT permittivity and Born charges with their ground state (32 atoms, 9 k-points, further k-points of its own for the field's response): 1.8 min on 16 vCPUs (AMD EPYC).", "Together these used 33 vCPU-minutes."]}}